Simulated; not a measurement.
{"formula": "Sc7NCl12", "space_group": "R-3", "property": "band gap", "method": {"name": "HSE06, without phonons or spin–orbit coupling", "program": "dft", "known_error": "We have no test on such magnets, and in our tests on 44 magnetic insulators of 3d metals HSE06 missed the measured gap by 0.7 eV on average."}, "notes": ["The least direct gap is taken within one spin.", "HSE06's band edges were sought on its k-mesh, at points where the ground state's bands lie at or near their edges, and where its own levels pointed to a narrower gap. So a place that symmetry doesn't fix is usually taken from those bands, and is only rough.", "Coordinates of k are in the reciprocal axes of the conventional cell.", "The remaining notes are on the crystal's structure and ground state.", "Without a U, r²SCAN can turn an insulating oxide or halide with moments into a metal.", "r²SCAN can give a metal moments that are too large, or that the real one lacks, and can choose the wrong order."], "structure": {"cell": {"a": 12.966, "c": 8.782}, "sites": [["Sc", "3a", 0, 0, 0], ["Sc", "18f", 0.0432, 0.1581, 0.3574], ["N", "3b", 0, 0, 0.5], ["Cl", "18f", 0.0242, 0.5859, 0.1625], ["Cl", "18f", 0.0499, 0.1786, 0.8313]], "relaxed_in": "r²SCAN", "starting_structure": "a calculated one from the Materials Project"}, "values": {"band_gap_eV": 0.38, "gap_type": "indirect", "valence_top_at": "near k = (0.79, −0.37, 0.42)", "conduction_bottom_at": "near k = (0.01, 0.01, 0.56)", "least_direct_gap_eV": 0.47, "least_direct_gap_at": "near k = (0.19, 0.16, 0.55)", "sizes_of_the_largest_moments_within_atomic_spheres_μB": {"Sc": 0.45}}, "ground_state": {"method": "r²SCAN", "program": "dft", "energy_above_hull_meV_per_atom": 0, "band_gap_eV": 0.0, "magnetic_order": "ferrimagnetic"}, "notes_on_the_results": {"notes": ["At their nearest, the two edges' k-points lie 0.28 Å⁻¹ apart.", "Both edges belong to the spin of the positive moments."]}, "run_times": {"this_property": ["HSE06 single point with band energies, 3 runs (20 atoms, 54 k-points, spin-polarised): from 2.6 min (bands at 5 k-points) to 3.0 min (bands at 15 k-points) on 16 vCPUs (AMD EPYC), summing to 8.2 min."]}}